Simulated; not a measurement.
{"formula": "Fr3Mn2Cl7", "space_group": "I4/mmm", "property": "electric field gradients and quadrupole couplings", "method": {"name": "r²SCAN+U+rVV10 (U = 1.7 eV on Mn)", "program": "dft", "known_error": "In our tests on 74 crystals, none a known magnet or with a U, 83 quadrupole couplings lay typically 10% from the measured ones, but small ones can be far off, and in four salts with nearly degenerate d orbitals Fe's Mössbauer splittings were mostly 1.6 to 3 times too large."}, "notes": ["The gradients are for atoms at rest. Vzz is the tensor's principal value of largest size. A coupling is the size of eQVzz/h, for the isotope's tabulated quadrupole moment Q (Stone, IAEA, INDC(NDS)-0833, 2021). A site's number counts its element's sites in the structure's order.", "We haven't compared a gradient at Fr1 and Fr2 with measurement, so the known error doesn't cover it.", "The gradients are those of the magnetic state, whose order, uneven filling of the orbitals or slight distortion can give a site a gradient or an asymmetry that the structure's symmetry forbids. Where it makes a site's atoms differ, the largest is given. An NQR line leaves out the hyperfine field of that order, which would split it.", "The values leave out spin–orbit coupling.", "The remaining notes are on the crystal's structure and ground state.", "Nearly all the compounds of Fr from which the hull is built are copies of like elements' compounds, so a missing competing phase is likelier than usual.", "In our tests on five chlorides and bromides, the gap in r²SCAN with a U was up to 1.5 eV too narrow.", "r²SCAN+U+rVV10 can choose the wrong magnetic order, or give one to a crystal that really has none."], "structure": {"cell": {"a": 5.141, "c": 27.34}, "sites": [["Fr", "2a", 0, 0, 0], ["Fr", "4e", 0, 0, 0.1839], ["Mn", "4e", 0, 0, 0.4055], ["Cl", "2b", 0, 0, 0.5], ["Cl", "4e", 0, 0, 0.3138], ["Cl", "8g", 0, 0.5, 0.0931]], "relaxed_in": "r²SCAN+U+rVV10 (U = 1.7 eV on Mn)", "starting_structure": "a guess, made by putting other elements into another crystal's structure, with its cell estimated from like compounds, by learned potentials and a fit to DFT's volumes"}, "values": {"sites": {"Fr1": {"Vzz_1e21_V_per_m2": 1.36, "asymmetry": 0.0}, "Fr2": {"Vzz_1e21_V_per_m2": 0.28, "asymmetry": 0.0}, "Mn": {"Vzz_1e21_V_per_m2": -1.37, "asymmetry": 0.0, "isotope": "55Mn", "quadrupole_coupling_size_MHz": 11.0, "highest_NQR_line_MHz": 3.29}, "Cl1": {"Vzz_1e21_V_per_m2": 10.7, "asymmetry": 0.0, "Vzz_axis": "along c (towards a neighbouring Mn)", "isotope": "35Cl", "quadrupole_coupling_size_MHz": 21.2, "highest_NQR_line_MHz": 10.6}, "Cl2": {"Vzz_1e21_V_per_m2": 6.03, "asymmetry": 0.0, "Vzz_axis": "along c (towards a neighbouring Mn)", "isotope": "35Cl", "quadrupole_coupling_size_MHz": 11.9, "highest_NQR_line_MHz": 5.95}, "Cl3": {"Vzz_1e21_V_per_m2": 10.2, "asymmetry": 0.05, "Vzz_axis": "at right angles to c (towards a neighbouring Mn)", "isotope": "35Cl", "quadrupole_coupling_size_MHz": 20.1, "highest_NQR_line_MHz": 10.0}}}, "ground_state": {"method": "r²SCAN+U+rVV10", "program": "dft", "energy_above_hull_meV_per_atom": 6, "magnetic_order": "antiferromagnetic"}, "notes_on_the_results": {"notes": ["By Löwdin's projections, Cl1's p orbital along the axis of Vzz holds 1.82 electrons, and the two across it 1.95 each on average; Cl2's p orbital along the axis of Vzz holds 1.85 electrons, and the two across it 1.94 each on average; Cl3's p orbital along the axis of Vzz holds 1.82 electrons, and the two across it 1.95 each on average. These counts move charge from anions to cations, so they compare only between sites with like neighbours, and to about 0.03 electron. In our tests an imbalance of under 0.2 electron followed the gradient poorly."]}, "run_times": {"this_property": ["r²SCAN+U+rVV10 single point with electric field gradients (24 atoms, 75 k-points, spin-polarised): 61 s on 16 vCPUs (Intel Xeon).", "r²SCAN+U+rVV10 single point (24 atoms, 75 k-points, spin-polarised): 80 s on 16 vCPUs (Intel Xeon).", "Together these used 38 vCPU-minutes."]}}